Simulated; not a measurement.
{"property": "adsorption energy", "adsorbate": "Ti(NMe2)4", "adsorbate_name": "tetrakis(dimethylamido)titanium", "adsorbate_formula": "C8H24N4Ti", "surface": "bare bixbyite In₂O₃(111)", "series": ["Adsorption of compounds of Ti on bare bixbyite In₂O₃(111), changing the ligands", "Adsorption of the compounds M(NMe2)4 on bare bixbyite In₂O₃(111), changing the central atom M", "Adsorption of Ti(NMe2)4 on bare oxides, changing the oxide", "Adsorption of Ti(NMe2)4 on bixbyite In₂O₃(111), changing how the surface is ended"], "definition": "The energy of the slab with one adsorbate, less those of the relaxed clean slab and the free adsorbate, so that a negative one means binding. It has no zero-point, thermal or spin–orbit term.", "method": "Plane-wave PAW DFT, with a dipole correction and Gaussian smearing of 0.01 eV, extrapolated to none. r²SCAN+rVV10 relaxed the slabs at a cutoff of 570 eV with the Γ point. rev-vdW-DF2, RPBE-D3, HSE06-D3 and ωB97M-V are self-consistent single points on those structures, at 510 eV (570 for ωB97M-V). D3 is the dftd3 library's, with zero damping for RPBE and Becke–Johnson damping for HSE06. The free adsorbate is in a box, at Γ, relaxed from a conformer that the learned potential OrbMol chose. The DFT code's cutoffs are the middle of a smooth edge, and its single points have its search for lower electronic states. The slab's runs have no spin, and that with the adsorbate was tested for a magnetic state.", "slab": "The slab was cut from the bulk crystal, with 3 trilayers, of which the lowest is held. Its back is bare and relaxed. Its cell has 72 O and 48 In, and one adsorbate on one side, which is 0.56 per nm².", "search": "The learned potential PET-MAD with D3 and another learned potential proposed poses from 240 starts and 48 further moves. DFT took a few steps in 10 trials, and went on to relax 5. The search was for the whole molecule, and didn't look for its reactions, whose products may lie much lower. Starts were put in contact, so a barrier may lie between the gas and a structure here.", "known_errors": "Against 25 measured energies of small molecules on bare MgO, TiO₂ and ZnO, r²SCAN+rVV10 passed our check. It missed them by 0.12 eV on average (20% of their mean), always binding too strongly, and changes between like cases by 0.08 eV (23%). The other methods' errors in the energies were 9% in rev-vdW-DF2, 17% in RPBE-D3, 24% in HSE06-D3 and 19% in ωB97M-V. None of those adsorbates had Ti, so this case counts as unchecked. In 76 adsorptions of molecules on silicon and, less often, its oxide and nitride, mostly weak ones, the mean differences from our values corrected to CCSD(T) were 8% (0.05 eV) for r²SCAN+rVV10, 10% for rev-vdW-DF2, 12% for ωB97M-V, 15% for RPBE-D3 and 17% for HSE06-D3. In 70 random cases, two searches that were at least as thorough as this one differed by over 0.05 eV in five (by up to 1.2 eV, or about 50%), and in a sixth only one of them found a minimum with the molecule whole. So a lower structure is missed in a few per cent or more. In 25 cases, 1.3 to 2 times the area moved the energy by 0.02 eV on average (1%), and 0.19 at most. In 27 cases on nine crystalline faces, a slab half as thick again moved it by 0.01 eV on average (1%) and 0.08 at most, but on rutile TiO₂(110) the thickness moved it by up to 0.3 eV (12%).", "adsorption_energy_eV": {"r²SCAN+rVV10": -2.82, "rev-vdW-DF2": -2.15, "RPBE-D3": -2.11, "HSE06-D3": -2.81, "ωB97M-V": -2.86}, "agreement": "The 5 functionals agree on the sign. They span 0.75 eV, or 27% of r²SCAN+rVV10's value.", "log10_of_the_desorption_rate_per_s": {"about": "Only an estimate, which takes the binding energy for the barrier. Its prefactor of 1e16 per second is assumed, and could be off by two or three powers of ten. Each 0.1 eV of error in the energy is about another, and r²SCAN+rVV10 mostly binds too strongly, so the true rate is probably higher, and may lie outside the range. A reaction may come first.", "150 °C": {"r²SCAN+rVV10": -18, "range_over_the_functionals": [-18, -9]}, "300 °C": {"r²SCAN+rVV10": -9, "range_over_the_functionals": [-9, -3]}}, "in_r²SCAN+rVV10": {"geometry": {"about": "A bond here is a distance within 0.4 Å of the sum of two covalent radii, or 0.3 Å with H.", "binding": "Its Ti is bonded to 1 O of the surface; 2 of its N are each bonded to 1 In of the surface.", "bonds_to_the_surface": {"adsorbate Ti (which had bonds to 4 N) to surface O (which had bonds to 3 In)": {"ang": [2.13], "bond_index_ICOBI": [0.36]}, "adsorbate N (which had bonds to 2 C and 1 Ti) to surface In (which had bonds to 5 O)": {"ang": [2.28, 2.29], "bond_index_ICOBI": [0.42, 0.41]}}, "height_of_its_lowest_N_over_the_outermost_O_ang": 1.03, "its_most_changed_bonds_free_and_adsorbed_ang": {"Ti–N": [[1.913, 2.12], [1.913, 2.116], [1.913, 1.97], [1.913, 1.868]], "C–N": [[1.442, 1.47], [1.447, 1.467], [1.442, 1.461], [1.447, 1.464]]}, "largest_move_in_the_slab_but_for_H_ang": {"O": 0.2}, "shortest_distance_to_its_periodic_images_ang": 7.17}, "parts_of_the_energy_eV": {"straining_the_slab": 0.48, "straining_the_adsorbate": 1.72, "joining_the_two_in_those_shapes": -5.02}, "rVV10's_term_within_the_whole_eV": -1.03, "bader_charges_e": {"net_on_the_adsorbate's_atoms": 0.18, "at_its_closest_bonds_before_and_after": {"adsorbate Ti (which had bonds to 4 N)": [2.07, 2.1], "surface O (which had bonds to 3 In)": [-1.23, -1.31], "adsorbate N (which had bonds to 2 C and 1 Ti)": [-1.22, -1.2], "surface In (which had bonds to 5 O)": [1.9, 1.92]}}, "dipole_of_the_free_adsorbate_debye": 0.01, "shift_of_the_vacuum_level_on_adsorption_eV": -0.84, "other_relaxed_structures": [{"binding": "Its Ti is bonded to 1 O of the surface; 2 of its N are each bonded to 1 In of the surface.", "closest_bonds": ["adsorbate Ti (which had bonds to 4 N) to surface O (which had bonds to 3 In), 2.06 Å", "adsorbate N (which had bonds to 2 C and 1 Ti) to surface In (which had bonds to 5 O), 2.23 Å"], "energy_from_the_same_zero_eV": -2.75}, {"binding": "1 of its N is bonded to 1 In of the surface.", "closest_bonds": ["adsorbate N (which had bonds to 2 C and 1 Ti) to surface In (which had bonds to 5 O), 2.53 Å"], "energy_from_the_same_zero_eV": -2.0}], "structure": {"about": "In Å, from the slab's nearest atom, with z along the outward normal.", "cell_ang": [[14.324, 0.0, 0.0], [-7.162, 12.405, 0.0], [0.0, 0.0, 32.0]], "adsorbate": ["Ti 0.14 0.57 2.05", "C -1.01 3.24 1.68", "N -1.47 1.86 1.55", "C -2.72 1.75 2.32", "H -1.61 3.92 1.04", "H -1.11 3.60 2.70", "H 0.03 3.34 1.37", "H -2.53 1.88 3.39", "H -3.21 0.80 2.15", "H -3.42 2.54 2.01", "C 0.06 0.60 5.08", "N 0.35 1.32 3.85", "C 0.73 2.67 4.26", "H -0.72 1.12 5.66", "H -0.29 -0.41 4.88", "H 0.94 0.54 5.73", "H 0.98 3.31 3.42", "H 1.60 2.64 4.93", "H -0.08 3.16 4.82", "C -1.58 -1.51 2.69", "N -0.17 -1.16 2.67", "C 0.67 -2.18 3.26", "H -2.15 -0.83 2.05", "H -1.99 -1.46 3.71", "H -1.72 -2.51 2.28", "H 1.68 -1.81 3.44", "H 0.25 -2.50 4.23", "H 0.74 -3.05 2.61", "C 2.77 2.35 1.83", "N 2.06 1.15 1.39", "C 2.88 -0.01 1.75", "H 2.93 2.35 2.91", "H 3.76 2.41 1.36", "H 2.22 3.26 1.56", "H 2.39 -0.95 1.48", "H 3.86 0.02 1.24", "H 3.09 -0.02 2.83"], "nearest_atoms_of_the_slab": ["O 0.00 0.00 0.00", "In -1.67 1.21 -0.63", "In 1.72 1.11 -0.88", "O 2.04 -2.95 0.36", "O -1.45 -2.70 -0.06", "O -3.44 -0.01 -0.14", "O 0.12 2.62 -1.08", "O 3.63 2.02 -1.19", "O 5.80 3.29 -0.13", "In 0.23 4.70 -1.01", "In -3.74 4.53 -0.62", "O -1.86 5.13 -1.50", "In 3.78 -2.23 -0.64", "O 2.29 -0.91 -1.47", "O -5.44 3.36 0.02", "O 5.21 -0.74 -1.27", "In 4.09 4.15 -1.02", "In 5.71 1.31 -0.80", "O -3.21 2.56 -1.28", "In -3.41 -2.09 -0.55", "In 0.45 -1.99 -0.77", "O -3.48 6.39 0.36", "In -5.02 1.38 -0.53", "O 2.35 5.30 -1.00", "O 0.10 6.62 -0.15", "O 0.20 -5.88 0.36", "In -1.28 -4.76 -0.64", "In 1.98 -4.96 -0.44"]}}, "orbital_levels_from_the_vacuum_eV": {"about": "A thin slab's edges differ from a thick crystal's, and may be those of either face. An empty level within 1.2 eV of the vacuum is left out.", "r²SCAN+rVV10": {"clean_slab_over_the_whole_zone": {"highest_filled": -6.5, "lowest_empty": -5.09}, "free_adsorbate": {"highest_filled": -4.76, "lowest_empty": -1.29}, "with_the_adsorbate_on_the_mesh": {"highest_filled": -5.24, "lowest_empty": -4.19, "shares_of_those_on_the_adsorbate": [0.95, 0.03]}}, "HSE06": {"clean_slab_over_the_whole_zone": {"highest_filled": -7.18, "lowest_empty": -4.79}, "free_adsorbate": {"highest_filled": -5.4}, "with_the_adsorbate_on_the_mesh": {"highest_filled": -5.8, "lowest_empty": -3.95, "shares_of_those_on_the_adsorbate": [0.96, 0.03]}}}, "runs_below": "They are those on the slab with its adsorbate, and any that ran out of memory. The references' had like inputs, and are left out with their warnings. The first steps were stopped after six on purpose, which the DFT code can call a failure.", "run_times": ["run in the DFT code that needed more memory, 2 runs: 79 to 410 s each on 8 vCPUs (AMD EPYC).", "relaxations with a learned potential, and not DFT (157 atoms): 61 s on one shared H100.", "search for poses with the learned potential PET-MAD-S 1.6.0 and D3 (157 atoms): 2,298 s on 16 vCPUs (AMD EPYC).", "r²SCAN+rVV10 first steps from several poses in the DFT code, 3 runs (157 atoms): 392 to 919 s each on 8 vCPUs (AMD EPYC, Intel Xeon).", "r²SCAN+rVV10 relaxation, 5 runs (157 atoms): 340 to 1,291 s each on 8 vCPUs (AMD EPYC, Intel Xeon).", "r²SCAN+rVV10 single point, 3 runs (157 atoms): 236 to 522 s each on 16 vCPUs (AMD EPYC, Intel Xeon).", "rev-vdW-DF2 and RPBE single points (157 atoms): 113 s on 8 vCPUs (Intel Xeon).", "HSE06 single point (157 atoms): 766 s on 8 vCPUs (Intel Xeon).", "ωB97M-V single point (157 atoms): 1,145 s on 16 vCPUs (AMD EPYC)."]}